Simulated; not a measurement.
{"formula": "Ta2Pt3Zn", "space_group": "P4/mmm", "property": "relaxed structure and formation energy", "method": {"name": "r²SCAN", "program": "our DFT code", "known_error": "On alloys and other crystals with few anions or none in our tests, it missed measured formation enthalpies by 0.05 eV per atom and volumes by 1.5% on average. Its competing phases and elements may have used any of our builds. Put on one zero, their energies agreed within 0.13 meV per atom in nine of ten, but about one magnetic run in fifty ended in another state."}, "notes": ["A learned potential took the relaxation's first steps, and DFT finished it. No distortion of lower symmetry was looked for, except any that an order of spins or orbitals brings, so the crystal may be unstable against one.", "The values with spin–orbit coupling rest on a further run, with no atom moved. All the others leave it out. In our tests on six compounds, our DFT code and VASP differed by 0.01 eV per atom on average in the coupling's effect on the formation energy.", "The hull is built from a list of measured and predicted phases of these elements, in the same method. Most of those were relaxed by a learned potential and then loosely by DFT, which in a few left the potential's cell as it was.", "In our tests the cohesive energies of 22 transition metals missed by 0.4 eV per atom on average, and a compound carries its elements' errors in proportion.", "The states at the Fermi level are averaged over about 0.1 eV.", "A label such as Pt1 counts that element's sites, in the structure's order.", "The formation energy is relative to bcc Ta, fcc Pt and hcp Zn.", "Our list of phases has no other structure of this formula, so none was compared."], "values": {"formation_energy_eV_per_atom": -0.694, "energy_above_hull_meV_per_atom": 1, "cohesive_energy_eV_per_atom": 6.43, "band_gap_eV": 0.0, "states_at_fermi_level_per_eV_per_atom": 0.41, "unenhanced_sommerfeld_coefficient_mJ_per_K2_per_mol_of_atoms": 0.97, "density_g_per_cm3": 18.11, "volume_Å3_per_atom": 15.47, "magnetic_order": "none", "formation_energy_with_spin_orbit_eV_per_atom": -0.68, "band_gap_with_spin_orbit_eV": 0.0, "states_at_fermi_level_with_spin_orbit_per_eV_per_atom": 0.42, "dimensions_of_bonding": 3, "is_polar": false, "nearest_neighbours_Å": {"Pt–Zn": 2.69, "Ta–Pt": 2.8, "Pt–Pt": 2.83}, "neighbours": {"Ta": "8 Pt (4 at 2.80 and 4 at 2.85 Å) and 4 Ta at 2.83 Å [cuboctahedron]", "Pt1": "4 Pt at 2.83 Å and 8 Ta at 2.85 Å [cuboctahedron]", "Pt2": "4 Zn at 2.69 Å, 4 Ta at 2.80 Å and 4 Pt at 2.83 Å [cuboctahedron]", "Zn": "8 Pt at 2.69 Å and 4 Zn at 2.83 Å [cuboctahedron]"}, "shortest_distances_of_other_pairs_Å": {"Ta–Zn": 3.77}, "lowest_mixture_of_other_formulas": [{"formula": "Ta4Pt5Zn", "space_group": "P4/mmm", "share_of_atoms": 0.556, "formation_energy_eV_per_atom": -0.695, "structure_is_from": "Alexandria"}, {"formula": "TaPt2Zn", "space_group": "P4/mmm", "share_of_atoms": 0.444, "formation_energy_eV_per_atom": -0.695, "structure_is_from": "Alexandria"}], "energy_above_that_mixture_meV_per_atom": 1}, "structure": {"cell": {"a": 2.829, "c": 11.601}, "sites": [["Ta", "2g", 0, 0, 0.1755], ["Pt", "1c", 0.5, 0.5, 0], ["Pt", "2h", 0.5, 0.5, 0.3449], ["Zn", "1b", 0, 0, 0.5]], "relaxed_in": "r²SCAN", "before_relaxation": {"source": "a guess, made by putting other elements into another crystal's structure, and relaxing or resizing it with learned potentials", "space_group": "P4/mmm", "cell": {"a": 2.829, "c": 11.606}, "sites": [["Ta", "2g", 0, 0, 0.1759], ["Pt", "1c", 0.5, 0.5, 0], ["Pt", "2h", 0.5, 0.5, 0.3479], ["Zn", "1b", 0, 0, 0.5]]}}, "notes_on_the_results": {"notes": ["The relaxed crystal is itself among the listed phases, one built by analogy with a form of V₂Pt₃Zn.", "No lower state came from starting with parallel or opposed spins."]}, "run_times": {"relaxation_and_ground_state": ["The learned potential PET-MAD, first guess at the structure, which DFT may not use (6 atoms): 11 s on 4 vCPUs (AMD EPYC).", "Our DFT code, r²SCAN single point, 12 runs: from 5 s (6 atoms, 324 k-points, light settings) to 27 s (12 atoms, 200 k-points, spin-polarised, light settings) on 4 vCPUs (AMD EPYC), summing to 2.8 min.", "Our DFT code, r²SCAN relaxation (6 atoms, 392 k-points, 5 steps): 11 s on 4 vCPUs (AMD EPYC).", "Our DFT code, r²SCAN single point with band energies (6 atoms, 484 k-points, bands at 207 k-points): 17 s on 4 vCPUs (AMD EPYC).", "Our DFT code, r²SCAN single point with density of states (6 atoms, 200 k-points, 1,600-point k-mesh for the density of states): 13 s on 4 vCPUs (AMD EPYC).", "Our DFT code, r²SCAN+SOC single point with density of states (6 atoms, 200 k-points, 1,600-point k-mesh for the density of states): 13 s on 16 vCPUs (AMD EPYC).", "Together these used 18 vCPU-minutes."]}}